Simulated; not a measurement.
{"formula": "RbZn4SbO7", "space_group": "P6_3mc", "property": "refractive index and optical absorption", "method": {"name": "r²SCAN by independent particles, moved to HSE06's gap, without excitons, local fields, phonons or spin–orbit coupling", "program": "dft", "known_error": "In our tests on 54 crystals with direct gaps over 1.2 eV, it missed the refractive index measured below the gap by 3% on average, while Abbe numbers were about a quarter too high, and absorption near the edge was often only half the measured."}, "notes": ["If p, d or f levels of Sb form a band edge, spin–orbit coupling mixes them, which can shrink the spread between polarisations.", "The onsets share the error of HSE06's gap. In our tests on 31 oxides and halides of Zn, Cd, Ga, In, Ge, Sn or Sb, HSE06's gap was nearly always narrower than the measured one, by 0.55 eV on average.", "The remaining notes are on the crystal's structure and ground state.", "The gap of an oxide of Zn, Cd, In or tetravalent Sn in r²SCAN is often half the real one."], "structure": {"cell": {"a": 6.15, "c": 9.988}, "sites": [["Rb", "2b", "1/3", "2/3", 0], ["Zn", "2a", 0, 0, 0.0693], ["Zn", "6c", 0.1733, 0.8267, 0.3152], ["Sb", "2b", "1/3", "2/3", 0.627], ["O", "2a", 0, 0, 0.2642], ["O", "6c", 0.1784, 0.8216, 0.511], ["O", "6c", 0.4883, 0.5117, 0.7416]], "relaxed_in": "r²SCAN", "starting_structure": "a guess, made by putting other elements into another crystal's structure, and relaxing or resizing it with learned potentials"}, "values": {"refractive_index_at_long_wavelengths": 1.92, "electronic_permittivity": 3.68, "refractive_index_at_589_nm": 1.98, "refractive_index_at_589_nm_by_polarisation": {"across c": 1.98, "along c": 1.99}, "birefringence_at_long_wavelengths": 0.009, "birefringence_at_589_nm": 0.012, "abbe_number": 14, "onset_of_direct_absorption_at_1_per_μm_eV": 2.88, "onset_above_band_gap_eV": 0.03, "onset_of_direct_absorption_at_10_per_μm_eV": 3.87, "direct_absorption_at_589_nm_per_μm": 0, "efficiency_of_an_ideal_solar_cell_0.5_μm_thick_by_direct_absorption_percent": 5.9}, "ground_state": {"method": "r²SCAN", "program": "dft", "energy_above_hull_meV_per_atom": 0, "magnetic_order": "none"}, "notes_on_the_results": {"notes": ["Every transition is moved up by 1.19 eV, which makes the least direct gap 2.85 eV, as in HSE06. That is also its band gap, to within 0.02 eV.", "The transition across r²SCAN's least direct gap, at Γ, is allowed: its Kane energy 2|p|²/m is 2.82 eV, as a mean over polarisations (4.2 across c and 0.00 along c). That is summed over the 4 transitions within about 0.03 eV of the lowest.", "Some polarisation reaches 1 per μm at 2.86 eV, and at 3.03 eV all of them do, a spread of 0.17 eV. By axis, it is first reached at 2.86 eV across c and 3.03 eV along c.", "Up to 10 eV, the mean ε₂, smoothed by 0.1 eV, has a peak of 2.6 at 8.2 eV.", "Sunlight (AM1.5G) offers 2.8 mA/cm² above the band gap of 2.84 eV, of which a film 500 nm thick on a mirror, with no reflection at its front, absorbs 2.5. With only the radiative loss of a perfect absorber with that gap, a film's efficiency would be 5.9%."]}, "run_times": {"this_property": ["HSE06 single point with band energies (26 atoms, 48 k-points, bands at 5 k-points): 33 s on 16 vCPUs (AMD EPYC).", "r²SCAN single point with independent-particle optics (26 atoms, 75 k-points, 187 bands, k·p interpolation between the k-points): 2.0 min on 4 vCPUs (Intel Xeon).", "r²SCAN single point with independent-particle optics (26 atoms, 75 k-points, 1 k-point for the optics, 37 empty bands): 52 s on 4 vCPUs (Intel Xeon).", "Together these used 20 vCPU-minutes."]}}